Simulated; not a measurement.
{"formula": "Mg2SeS", "space_group": "R-3m", "property": "surface energy and band edges", "of": {"face": "(1 0 -1 7)", "termination": "half a plane of Se, with Mg at 0.56 Å beneath it as cut"}, "method": {"name": "r²SCAN on a slab, with HSE06 for the band edges that are marked so", "program": "dft", "known_error": "In our tests on ten faces, ionisation energies were on average 0.4 eV off in HSE06 and 0.8 in r²SCAN, and up to 1.1 and 1.7 too low (MgO), and seven faces' affinities 0.3 and 0.4 eV off on average, and up to 0.9 and 1.2; the surface energy is untested."}, "notes": ["The cut leaves half of one plane on each side, and a face that ends in a whole plane can have very different values.", "The cut breaks 13.5 Mg–Se (2.70 Å) and 5.4 Mg–S (2.64 Å) bonds per nm², for the two new faces together.", "The slab is bare and stoichiometric. A learned potential (PET-OMat) chose its cut and starting positions, from which r²SCAN relaxed it, with its middle held. A reconstruction may have been missed.", "The remaining notes are on the crystal's structure and ground state.", "The gap in r²SCAN is typically 20 to 30% too narrow, by our tests."], "structure": {"cell": {"a": 3.775, "c": 18.497}, "sites": [["Mg", "6c", 0, 0, 0.2469], ["Se", "3a", 0, 0, 0], ["S", "3b", 0, 0, 0.5]], "relaxed_in": "r²SCAN", "starting_structure": "a calculated one from the Alexandria database", "slab": {"atoms": 80, "thickness_A": 20.6, "surface_cell": {"a": 7.55, "b": 9.99, "gamma": 100.9}}}, "values": {"surface_energy_J_per_m2": 0.61, "ionisation_energy_eV": 5.7, "electron_affinity_eV": 3.04, "ionisation_energy_hse06_eV": 5.96, "electron_affinity_hse06_eV": 3.07, "gap_at_face_eV": 2.66, "tensile_surface_stress_averaged_over_directions_N_per_m": 0.9, "outer_atoms_move_out_from_slab_middle_A": {"Se": 0.33}}, "ground_state": {"method": "r²SCAN", "program": "dft", "energy_above_hull_meV_per_atom": 19, "magnetic_order": "none"}, "notes_on_the_results": {"notes": ["Another cut of this face gives 0.64 J/m²."]}, "run_times": {"this_property": ["The learned potential PET-OMat, first guess at the structure, which DFT may not use (4 atoms): 8 s on 4 vCPUs (AMD EPYC).", "The learned potential PET-OMat, screening and relaxations of candidate slabs, 3 runs (at most 128 atoms): from 27 s (1 face) to 1.7 min (13 faces) on 16 vCPUs (Intel Xeon), summing to 2.7 min.", "r²SCAN relaxation in a fixed cell, 10 runs (cell with vacuum, 4 steps): from 11 s (24 atoms, 15 k-points) to 52 s (80 atoms, 6 k-points) on 16 vCPUs (AMD EPYC), summing to 5.0 min.", "r²SCAN single point, 7 runs: from 6 s (4 atoms, 162 k-points) to 32 s (40 atoms, 4 k-points, cell with vacuum) on 4 vCPUs (AMD EPYC), summing to 2.1 min.", "r²SCAN single point, 11 runs (cell with vacuum): from 11 s (32 atoms, 18 k-points) to 40 s (80 atoms, 9 k-points) on 16 vCPUs (AMD EPYC), summing to 4.8 min.", "r²SCAN single point with band energies, 5 runs (cell with vacuum): from 30 s (32 atoms, 18 k-points, bands at 26 k-points) to 1.7 min (80 atoms, 9 k-points, bands at 17 k-points) on 16 vCPUs (AMD EPYC), summing to 5.7 min.", "r²SCAN single point with band energies (4 atoms, 108 k-points, bands at 1 k-point): 5 s on 4 vCPUs (AMD EPYC).", "HSE06 single point, 6 runs: from 4 s (4 atoms, 108 k-points) to 2.0 min (56 atoms, 4 k-points, cell with vacuum) on 16 vCPUs (AMD EPYC), summing to 5.5 min.", "Together these used 6.5 vCPU-hours.", "These runs were for 5 cuts of its faces together."]}}